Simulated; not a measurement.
{"formula": "BaIrO3", "space_group": "C2/m", "property": "vacancy", "of": {"defect": "O vacancy", "site": ["O", "8j", 0.1141, 0.2602, 0.5837], "charge": 0}, "method": {"name": "r²SCAN supercell, relaxed in a fixed cell", "program": "dft", "known_error": "In 25 pure metals the vacancy's energy was 0.3 eV from the measured one on average and up to 1.1 eV off, and O's in twelve oxides 0.8 eV and up to 1.9; no alloy or metallic compound was checked, and of magnetic compounds only two oxides, whose O vacancies were 0.3 and 0.9 eV too high."}, "notes": ["Those differ slightly, which adds to the error of any difference between the runs, and can by itself fail a check.", "It is in an antiferromagnetic supercell of 90 atoms that repeats every 10.0 Å.", "In the compound the chemical potential of O is at most its element's, and wherever it is lower, the vacancy costs less by as much.", "An element's sites are numbered in the order in which the structure lists them.", "The values leave out spin–orbit coupling.", "The remaining notes are on the crystal's structure and ground state.", "A real form can lie above another if it is made at high pressure or temperature. DFT can also misrank two forms, as r²SCAN puts rutile above anatase, and hcp Co above bcc.", "Without a U, r²SCAN can turn an insulating oxide or halide with moments into a metal.", "r²SCAN can give a metal moments that are too large, or that the real one lacks, and can choose the wrong order."], "caution": "The crystal's structure or ground state is in some doubt; see the notes after the results.", "values": {"formation_energy_with_its_atom_put_in_its_element_eV": 2.79, "the_same_with_no_atom_moved_eV": 3.25, "element_as": "O₂ molecules", "change_of_net_moment_muB": 0.2}, "structure": {"cell": {"a": 10.096, "b": 5.751, "c": 14.898, "beta": 103.36}, "sites": [["Ba", "4i", 0.1342, 0, 0.4265], ["Ba", "4i", 0.2709, 0, 0.7482], ["Ba", "4i", 0.3523, 0, 0.0763], ["Ir", "2a", 0, 0, 0], ["Ir", "2d", 0, 0.5, 0.5], ["Ir", "4i", 0.036, 0, 0.1742], ["Ir", "4i", 0.422, 0, 0.3257], ["O", "4i", 0.1428, 0, 0.9242], ["O", "4i", 0.2139, 0, 0.2705], ["O", "4i", 0.3856, 0, 0.5962], ["O", "8j", 0.0476, 0.2512, 0.762], ["O", "8j", 0.1024, 0.2313, 0.0938], ["O", "8j", 0.1141, 0.2602, 0.5837]], "relaxed_in": "r²SCAN", "starting_structure": "a measured one from the Crystallography Open Database"}, "ground_state": {"method": "r²SCAN", "program": "dft", "energy_above_hull_meV_per_atom": 11, "magnetic_order": "antiferromagnetic", "kind_of_order_is_decided_in_this_method": false}, "notes_on_the_results": {"notes": ["Of the sites that DFT relaxed, the cheapest is O6.", "Relaxing moves the nearest atoms: 2 Ir by 0.07 Å inwards on average.", "The vacancy is set against the supercell relaxed without it, which lies 0.03 eV under the undistorted crystal. A learned potential (PET-OMat) gave DFT its first guesses, and found no other low minimum by pushing the atoms around this vacancy. Also relaxed: O5, 0.03 eV higher (its largest move is O's 0.25 Å); O1, 0.03 eV higher (its largest move is Ir's 0.11 Å); O3, 0.05 eV higher (its largest move is Ir's 0.22 Å); O4 from its first guess, 0.80 eV higher; O2, 0.81 eV higher; O4 from the undistorted crystal, 0.84 eV higher. Part of that comparison is only on the relaxation's coarser k-points.", "The remaining notes are on the crystal's structure and ground state.", "The crystal lies 11 meV per atom above another structure of this formula, one from our own calculations in space group Pnma.", "The magnetic order is undecided, since the lowest states are too close to rank with confidence."]}, "run_times": {"this_property": ["The learned potential PET-OMat, relaxations of a supercell with a vacancy (89 atoms, 6 defect positions): 2.2 min on 16 vCPUs (Intel Xeon).", "r²SCAN relaxation in a fixed cell, 7 runs (89 atoms, 12 k-points, spin-polarised): from 8 s (7 steps) to 13 s (10 steps) on one H100 GPU, summing to 70 s.", "r²SCAN relaxation in a fixed cell, 2 runs (12 k-points, spin-polarised): 3.8 min (90 atoms, 8 steps) and 7.8 min (89 atoms, 12 steps) on 16 vCPUs (Intel Xeon).", "r²SCAN single point, 5 runs (spin-polarised): from 9 s (30 atoms, 405 k-points) to 25 s (89 atoms, 135 k-points) on one H100 GPU, summing to 96 s.", "r²SCAN single point, 5 runs (spin-polarised): from 55 s (30 atoms, 36 k-points) to 6.5 min (89 atoms, 12 k-points) on 4 vCPUs, summing to 21 min.", "r²SCAN single point (89 atoms, 12 k-points, spin-polarised): 2.0 min on 16 vCPUs (AMD EPYC).", "r²SCAN single point (90 atoms, 135 k-points, spin-polarised): 6.9 min on 32 vCPUs (AMD EPYC).", "r²SCAN single point (89 atoms, 12 k-points, spin-polarised): 10 min on 16 vCPUs (Intel Xeon).", "r²SCAN single point (89 atoms, 12 k-points, spin-polarised): 27 s on one H100 GPU.", "Together these used 12 vCPU-hours and 3.2 min of an H100.", "Its runs, timed or not, include those on the perfect crystal, but not any shared ones behind its element's energy."]}}